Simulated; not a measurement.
{"formula": "Li3Cd2RuO6", "space_group": "C2/m", "property": "refractive index and optical absorption", "method": {"name": "r²SCAN by independent particles, moved to HSE06's gap, without excitons, local fields, phonons or spin–orbit coupling", "program": "dft", "known_error": "We have no test on magnets, and in our tests on 54 other crystals with direct gaps over 1.2 eV, it missed the refractive index measured below the gap by 3% on average."}, "notes": ["In a magnet one shift for all transitions is crude, and those within an ion's own shell, which colour many such crystals, are missing. Its magnetic order, with its orbitals, has less symmetry than the given structure, and so adds to any difference between polarisations. Domains, or warmth, would average that part out.", "The onsets share the error of HSE06's gap. In our one test on a magnet of a 4d or 5d metal HSE06's gap was about 2 eV wider than the measured one, and in 44 magnetic insulators of 3d metals it missed by 0.7 eV on average.", "The remaining notes are on the crystal's structure and ground state.", "r²SCAN can choose the wrong magnetic order, or give one to a crystal that really has none."], "caution": "The crystal's structure or ground state is in some doubt; see the notes after the results.", "structure": {"cell": {"a": 5.458, "b": 9.835, "c": 5.158, "beta": 108.98}, "sites": [["Li", "2a", 0, 0, 0], ["Li", "4g", 0, 0.3681, 0], ["Cd", "4h", 0, 0.1713, 0.5], ["Ru", "2d", 0, 0.5, 0.5], ["O", "4i", 0.2757, 0, 0.7316], ["O", "8j", 0.2152, 0.3593, 0.7412]], "relaxed_in": "r²SCAN", "starting_structure": "a calculated one from the Alexandria database"}, "values": {"refractive_index_at_long_wavelengths": 2.25, "electronic_permittivity": 5.06, "refractive_index_at_589_nm": 2.44, "refractive_index_at_589_nm_by_polarisation": {"perpendicular to the ab plane": 2.24, "at 35° from a": 2.5, "at 35° from b": 2.57}, "birefringence_at_long_wavelengths": 0.208, "birefringence_at_589_nm": 0.331, "abbe_number": null, "onset_of_direct_absorption_at_1_per_μm_eV": 2.63, "onset_above_band_gap_eV": 0.13, "onset_of_direct_absorption_at_10_per_μm_eV": 2.88, "direct_absorption_at_589_nm_per_μm": 0, "efficiency_of_an_ideal_solar_cell_0.5_μm_thick_by_direct_absorption_percent": 9.7}, "ground_state": {"method": "r²SCAN", "program": "dft", "energy_above_hull_meV_per_atom": 69, "magnetic_order": "antiferromagnetic"}, "notes_on_the_results": {"notes": ["Every transition is moved up by 1.21 eV, which makes the least direct gap 2.58 eV, as in HSE06. The band gap in HSE06 is 2.51 eV, and without phonons nothing is absorbed between the two.", "The transition across r²SCAN's least direct gap is forbidden or nearly so: its Kane energy 2|p|²/m is under 0.01 eV. No transition at that point up to 3.0 eV higher has a mean Kane energy of 1 eV.", "Some polarisation reaches 1 per μm at 2.60 eV, and at 2.71 eV all of them do, a spread of 0.11 eV. The first polarisation lies at 46° from a and the last at 10° from c, 76° apart.", "Up to 10 eV, the mean ε₂, smoothed by 0.1 eV, has peaks of 4.5 at 3.1 eV and 6.9 at 7.3 eV.", "The mean index rises by 0.2829 from 656 to 486 nm, for an Abbe number of 5.1, which doesn't count, since the crystal absorbs at or near those wavelengths.", "Sunlight (AM1.5G) offers 6.1 mA/cm² above the band gap of 2.51 eV, of which a film 500 nm thick on a mirror, with no reflection at its front, absorbs 4.8 by direct transitions. With only the radiative loss of a perfect absorber with that gap, a film's efficiency would be 9.7%.", "The remaining notes are on the crystal's structure and ground state.", "A non-collinear magnetic order, of which none was calculated, is likely to be lower.", "Without a U, the gap in r²SCAN of a compound with moments on an open d shell can be several times too narrow.", "The ground state leaves out spin–orbit coupling, which is strong on Ru, and can change or remove the moments, and with them the order and any gap."]}, "run_times": {"this_property": ["HSE06 single point with band energies (24 atoms, 32 k-points, bands at 7 k-points, spin-polarised): 83 s on 16 vCPUs (Intel Xeon).", "r²SCAN single point with independent-particle optics (24 atoms, 160 k-points, 173 bands, k·p interpolation between the k-points, spin-polarised): 3.3 min on 16 vCPUs (Intel Xeon).", "r²SCAN single point with independent-particle optics (24 atoms, 160 k-points, 1 k-point for the optics, 40 empty bands, spin-polarised): 86 s on 16 vCPUs (Intel Xeon).", "Together these used 97 vCPU-minutes."]}}